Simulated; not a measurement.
{"formula": "Sr2LaBiO6", "space_group": "P2_1/c", "property": "lattice thermal conductivity", "of": {"temperature_K": 600}, "method": {"name": "the phonons' Boltzmann equation with three-phonon, four-phonon and isotope scattering, and wave-like tunnelling between branches, on forces from r²SCAN", "program": "The DFT code, phono3py 4.13 and FourPhonon 1.3, with our own scripts for the force constants", "known_error": "In our tests near 300 K, some in PBEsol, crystals that were too anharmonic for this method or had imaginary modes came out at 0.3 to 4 times the measured value."}, "notes": ["The crystal is taken as perfectly ordered, and any mixing of its elements on one kind of site, as in a solid solution, would usually lower the conductivity, and greatly if their masses differ widely.", "An element's sites are numbered in the order in which the structure lists them.", "Wavevectors q are in the reciprocal axes of the conventional cell.", "The vibrations are calculated without spin–orbit coupling, which can shift them with such heavy atoms.", "The remaining notes are on the crystal's structure and ground state.", "The gap in r²SCAN is typically 20 to 30% too narrow, by our tests."], "caution": "Some of these results are doubtful; see the notes after them.", "values": {"conductivity_W_per_m_K": null}, "structure": {"cell": {"a": 5.986, "b": 6.184, "c": 10.441, "beta": 124.68}, "sites": [["Sr", "4e", 0.2628, 0.0493, 0.7484], ["La", "2a", 0, 0, 0], ["Bi", "2d", 0.5, 0, 0.5], ["O", "4e", 0.1603, 0.0468, 0.2675], ["O", "4e", 0.2681, 0.6883, 0.0521], ["O", "4e", 0.3797, 0.2186, 0.0624]], "relaxed_in": "r²SCAN", "starting_structure": "a calculated one from the Materials Project"}, "ground_state": {"method": "r²SCAN", "program": "dft", "energy_above_hull_meV_per_atom": 0, "magnetic_order": "none"}, "notes_on_the_results": {"notes": ["The conductivity isn't settled, since at 600 K the calculated widths of its phonons are on average 9.8% of their frequencies, and we trust this perturbation theory only up to 8%. The fitted force constants give no imaginary phonon.", "The solution itself came to 1.23 W/(m K), as a mean over directions. That and the figures below may be far off, and count as no values. In our tests, crystals that were too anharmonic mostly came out at 0.4 to 0.9 times their measured conductivities, but CuI at 4 times. The force constants were fitted to the forces in 70 randomly displaced supercells, with Born charges found by perturbation theory with r²SCAN.", "By direction, the solution came to 1.22 W/(m K) along a, 1.20 along b and 1.21 along c, and its principal values are 1.20, 1.20 and 1.28. The lowest lies 25° from c.", "The heat capacity is 2.49 MJ/(m³ K). In displacements as large as classical thermal motion's, the cubic forces are 23% of the harmonic ones. The strongest bonds set that figure, which says little of a loosely held atom. Over all the modes, most of which carry little heat, the phonons' widths are on average 9.8% of their frequencies. Four-phonon collisions make 26% of the scattering of those that carry the heat.", "Half of the heat is carried by phonons below 45 cm⁻¹, and nine tenths below 180, in a spectrum that reaches 623 and whose widest gap runs from 402 to 440. Half is carried by free paths of over 10 nm, in modes that hold 0.36% of the heat capacity. Half is carried by phonons that are faster than 2.6 km/s, and half by those that live longer than 2.7 ps. These medians follow whichever modes still carry the heat, so more scattering can raise them.", "By frequency, in steps of 50 cm⁻¹ from zero, the shares of the heat are 54, 24, 9, 4, 2, 1 and 2%, with 4% above 350. By branch, counted from the lowest at each wavevector, the first 6 carry 20, 24, 26, 2, 1 and 1%, and the other 54 together 25%.", "These are the 8 modes with the largest shares of the heat on this mesh of 315 wavevectors, each with its number of equivalent wavevectors, its frequency, speed and lifetime, and their joint share: branch 3 at q = (0, 0, 1/5), ×2, 42 cm⁻¹, 5.2 km/s, 8.3 ps, 4.9%; branch 3 at q = (0, 1/7, 0), ×2, 42 cm⁻¹, 5.3 km/s, 5.1 ps, 3.6%; branch 3 at q = (1/9, 0, −1/5), ×2, 37 cm⁻¹, 5.1 km/s, 6.7 ps, 3.6%; branch 3 at q = (1/9, 0, 0), ×2, 38 cm⁻¹, 4.9 km/s, 5.9 ps, 3.0%; branch 3 at q = (0, 1/7, 1/5), ×4, 57 cm⁻¹, 4.9 km/s, 2.9 ps, 2.8%; branch 1 at q = (0, 1/7, 0), ×2, 21 cm⁻¹, 2.7 km/s, 14 ps, 2.6%; branch 2 at q = (1/9, 0, −1/5), ×2, 21 cm⁻¹, 2.8 km/s, 15 ps, 2.5%; branch 3 at q = (1/9, 1/7, 0), ×4, 59 cm⁻¹, 5.1 km/s, 2.4 ps, 2.5%. The modes nearest Γ also stand for the longer waves that the mesh misses, so their shares, and those of the lowest frequencies, depend on the mesh. The four-phonon rates are sampled at random, so the lifetime and share of a mode that is scattered mostly that way can be far off.", "It would be 23% higher without four-phonon scattering, the same with one isotope of each element, and the same by relaxation times, which treat every collision as resisting the flow. Tunnelling between modes gives 46% of it, or 0.57 W/(m K), which is left out of the shares of the heat above. Our own correction for the longest sound waves, which phono3py's mesh samples poorly, gives 10% of the conductivity. In grains of 100 nm, whose walls scatter every phonon, it is 1.13 W/(m K), or 92% as much. That includes 0.57 W/(m K) of tunnelling, which was calculated again with the walls' scattering added to the modes' widths. Of the heat in those grains, tunnelling aside, half is carried below 53 cm⁻¹ and nine tenths below 215, and the lowest three branches carry 65%. Tunnelling isn't calculated again for the mean values without four-phonon scattering and with one isotope of each element, but is held at 0.57 W/(m K).", "By the fitted force constants, the lowest optical mode at Γ is 70 cm⁻¹, with 39% of its kinetic energy on Bi, 24% on Sr, 20% on O (10% on O2) and 17% on La; and the lowest mode of the waves that double the cell, at q = (1/2, 0, 0), is 35 cm⁻¹, with 38% of its kinetic energy on Sr, 37% on La and 25% on O (11% on O1). Under 40 cm⁻¹ the fit can be off by tens of cm⁻¹, and can hide a weak instability. A mode can be low because its atoms are heavy, so these shares needn't show which atom is held most loosely.", "At 600 K its phonons are strongly damped. Heat then also shifts their frequencies, which is left out, and can change the value by a third or more.", "A separate calculation of its harmonic spectrum, by frozen waves, found no imaginary mode at its own wavevectors.", "The remaining notes are on the crystal's structure and ground state.", "Learned potentials relaxed some other structures of this formula and put them higher, and DFT didn't calculate them, so one may still be lower."]}, "run_times": {"this_property": ["Drawing of randomly displaced supercells: 2 s on 4 vCPUs (AMD EPYC).", "r²SCAN single point, 26 runs: from 11 s (80 atoms, 2 k-points) to 88 s (60 atoms, 4 k-points) on 4 vCPUs, summing to 13 min.", "r²SCAN single point, 48 runs: from 7 s (100 atoms, 2 k-points) to 30 s (100 atoms, 6 k-points) on 16 vCPUs, summing to 13 min.", "r²SCAN DFPT permittivity and Born charges with their ground state (20 atoms, 60 k-points, further k-points of its own for the field's response): 68 s on 4 vCPUs (Intel Xeon 6975P-C).", "phono3py and FourPhonon, phonon Boltzmann transport with three-phonon scattering and randomly sampled four-phonon processes, after a fit of force constants to given forces (20 atoms, 315 three-phonon q-points): 5.2 min on 16 vCPUs (AMD EPYC).", "Together these used 5.9 vCPU-hours."]}}